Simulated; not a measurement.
{"property": "migration barrier, by several methods", "host": "BN", "host_structure": "zinc-blende", "defect": "interstitial Fe", "charge": 2, "unpaired_electrons": 0, "definition": "The highest point of the lowest path that was found on which the guest can travel without end in at least one direction, counted from the defect's lowest form (a form is a relaxed local minimum), at a fixed charge and spin. As for diffusion in equilibrium, the path needn't pass through that form, though a guest that starts there has to get out of it first. The guest may take a host atom's site while that atom stays beside it (within 3.3 Å for the lowest form, unless the path has a lower one, and about 4.7 Å on the way, or 0.3 Å more in the larger cell). It leaves out the energy to form the defect, and any trapping at others. That path is r²SCAN's, for travel in all three dimensions. A rough first look in r²SCAN tried the charges +3, +2, +1 and 0, and set aside +3, for which it had no lowest form that held its carriers. This one was taken as the lowest of the rest over part of the gap. It needn't be the stable one at a given Fermi level.", "in_every_method": "The structures are r²SCAN's, in fixed supercells on the host's r²SCAN lattice, and the other methods' values are at those. A method shares the doubts of those that it builds on. There is no zero-point, thermal or spin–orbit term, and the two functionals have no added dispersion term. The values are for supercells with no spin polarisation, and a state with opposite moments on two parts of the defect can be lower. A charged cell has a uniform background, and no correction, which would nearly cancel in a barrier.", "check_against_measurements": "Only the two functionals were set against measurements of anything like this defect. The search can miss a lower form or path, which no later method would mend, and a measured barrier can include trapping or be along a harder direction.", "methods": [{"method": "r²SCAN", "program": "dft", "how": "Plane-wave PAW DFT, on the host's r²SCAN lattice, with the supercell fixed and all atoms free. Forms were relaxed from many starts and joined by climbing-image elastic bands, in r²SCAN at 420 eV, in 128 sites with one mean-value k-point. The search then went on from its low forms and hops in 432 sites with the Γ point. In all it took 92 relaxations and 81 bands in r²SCAN. r²SCAN's barrier is from single points on the deciding structures, at 520 eV with one mean-value k-point. Those runs were made earlier, and aren't among the times below.", "known_error": "It missed 10 loosely measured barriers of interstitials, most in nitrides, by 0.43 eV on average (at worst 1.15 too low).", "doubts": ["Some of these results are doubtful; see the notes after them."], "barrier_eV": 3.58, "notes_on_the_results": {"doubts": ["At the highest saddle the closed shell isn't the lowest electronic state. With opposite spins free to part, and no net moment, a single point is lower in HSE06, at its own highest saddle in the smaller cell, by 0.46 eV. The barrier as calculated is the closed shell's, and so may be too high, though another hop, which wasn't tested, could limit its fall. That was in the earlier runs, in which HSE06 also relaxed the structures."]}}, {"method": "HSE06", "program": "dft", "how": "r²SCAN's value, plus the change from r²SCAN to HSE06 in self-consistent single points, in 128 sites at 520 eV with one mean-value k-point.", "known_error": "With its own structures it did about as well as r²SCAN on those.", "barrier_eV": 3.68}, {"method": "RPA+ on r²SCAN's orbitals", "program": "dft", "how": "r²SCAN's value, plus the change from r²SCAN to exact exchange with random-phase correlation and a local short-range correction, evaluated once on r²SCAN's orbitals. That is for the whole cell of 128 sites at 500 eV, without the cores' correlation, at the one k-point (½, ½, 0).", "known_error": "It wasn't checked on this sort of defect, and was no nearer than r²SCAN to other guests' measured barriers. Another k-point moved its change by up to 0.24 eV in a test with a small gap, and by 0.03 or less in four others.", "barrier_eV": 3.4, "each_run_with_its_scf": ["15.6 minutes on 32 vCPUs, with 22 GiB", "13.8 minutes on 32 vCPUs, with 22 GiB"]}, {"method": "RPA+ on HSE06's orbitals", "program": "dft", "how": "HSE06's value, plus the change from HSE06 to exact exchange with random-phase correlation and a local short-range correction, evaluated once on HSE06's orbitals. That is for the whole cell of 128 sites at 500 eV, without the cores' correlation, at the one k-point (½, ½, 0).", "known_error": "It wasn't checked on this sort of defect, and was no nearer than r²SCAN to other guests' measured barriers. Other k-points moved its change by up to 0.05 eV in five hops in Si and Ge.", "barrier_eV": 3.54, "each_run_with_its_scf": ["15.2 minutes on 32 vCPUs, with 28 GiB", "16.6 minutes on 32 vCPUs, with 28 GiB"]}, {"method": "CCSD(T) embedded in RPA+", "program": "dft", "how": "The value in RPA+ on HSE06's orbitals, plus the change when coupled cluster with singles, doubles and perturbative triples replaces it for 62 electrons on and around 1 Fe, 6 N and 4 B, in the same cell and at the same k-point. It keeps about 8 to 11 virtual natural orbitals for each occupied one, with an MP2 correction for more. The rest of the crystal stays in RPA+.", "known_error": "It wasn't checked on this sort of defect, and was no nearer than r²SCAN to other guests' measured barriers. A larger region or more virtual orbitals moved it by up to 0.03 eV in five simple closed-shell hops.", "barrier_eV": 3.72, "each_run_with_its_scf_and_rpa": ["41.8 minutes on 32 vCPUs, with 38 GiB", "51.8 minutes on 32 vCPUs, with 38 GiB"]}], "warnings_in_those_runs": {"correlation_precision": "With these settings, the correlated method runs partly below double precision."}, "structures": {"about": "r²SCAN's places in the smaller cell, in Å, of the atoms near the change, at the minimum and then at the saddle, where like atoms are paired by nearness. The saddle needn't lie beside the minimum, so the arrows needn't show a single hop, and an atom's periodic image may be nearer to the guest than the place that is shown. A star marks CCSD(T)'s region.", "unit_cell_ang": [[3.61, 0.0, 0.0], [0.0, 3.61, 0.0], [0.0, 0.0, 3.61]], "supercell_ang": [[0.0, 7.219, 7.219], [7.219, 0.0, 7.219], [7.219, 7.219, 0.0]], "atoms": ["Fe* 0.00 0.00 0.00 → -0.61 -0.53 0.05", "N* -1.87 -0.03 -0.14 → -2.08 0.20 0.03", "B* -1.12 -0.83 -1.16 → -0.94 -0.98 -1.51", "N* 0.14 -1.88 0.04 → 0.25 -2.01 0.07", "B* 1.05 1.04 -1.04 → 0.97 0.96 -0.89", "B* -0.83 1.16 1.13 → -0.83 1.14 0.99", "B* 1.16 -1.12 0.85 → 1.13 -0.92 0.93", "N* -0.02 0.13 1.88 → 0.07 0.07 1.83", "N* 0.01 0.04 -1.91 → 0.03 0.03 -1.88", "N* 0.05 1.92 -0.01 → 0.05 1.89 -0.02", "N* 1.92 0.01 -0.04 → 1.88 0.03 -0.02", "N -1.75 -1.76 1.76 → -1.72 -1.71 1.72", "B -2.69 -0.89 0.86 → -2.78 -0.83 0.89", "B -0.85 -2.70 0.89 → -0.81 -2.75 0.89", "B -0.89 -0.86 2.70 → -0.85 -0.85 2.71", "N -1.80 -1.82 -1.90 → -1.85 -1.87 -2.00", "B -2.71 0.97 -0.97 → -2.76 1.01 -0.98", "B 0.97 -2.71 -0.96 → 1.01 -2.74 -0.96", "B 0.97 0.97 2.71 → 0.98 0.97 2.70", "B -0.88 2.77 -0.95 → -0.87 2.77 -0.94", "B 0.96 -0.89 -2.77 → 0.99 -0.90 -2.78", "B 2.78 0.95 0.89 → 2.78 0.96 0.88", "B -0.89 0.98 -2.78 → -0.90 0.98 -2.78", "B 0.98 2.79 0.90 → 0.97 2.78 0.88", "B 2.79 -0.90 -0.97 → 2.78 -0.88 -0.95", "B -2.69 -2.69 -0.93 → -2.69 -2.69 -0.94", "N -1.77 1.85 -1.84 → -1.77 1.86 -1.85", "N 1.85 -1.77 -1.85 → 1.86 -1.78 -1.85", "N 1.86 1.85 1.77 → 1.86 1.86 1.77", "N -1.82 1.90 1.81 → -1.79 1.89 1.81", "N 1.91 -1.81 1.83 → 1.90 -1.79 1.82", "N -3.58 -1.78 -0.04 → -3.58 -1.76 -0.05", "N -1.76 -3.57 -0.03 → -1.75 -3.57 -0.05", "N 1.88 1.87 -1.87 → 1.83 1.83 -1.82"]}, "run_times": ["r²SCAN single point, in the DFT code, 2 runs (129 atoms): 9 to 11 s each on 16 vCPUs (AMD EPYC).", "HSE06 single point, in the DFT code, 2 runs (129 atoms): 26 to 35 s each on 16 vCPUs (AMD EPYC).", "RPA+ single point on r²SCAN's orbitals, in the DFT code, 2 runs (129 atoms): 827 to 935 s each on 32 vCPUs (AMD EPYC).", "RPA+ single point on HSE06's orbitals, in the DFT code, 2 runs (129 atoms): 914 to 995 s each on 32 vCPUs (AMD EPYC).", "CCSD(T) within RPA+ single point on HSE06's orbitals, in the DFT code, 2 runs (129 atoms): 2,510 to 3,106 s each on 32 vCPUs (AMD EPYC)."]}